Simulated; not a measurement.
{"material": "Re on GaAs(001)", "family": "semiconductors under one contact", "design": {"semiconductor": "GaAs", "face": "(001)", "contact": "Re"}, "name": "Re on GaAs(001)", "semiconductor": "GaAs", "semiconductor_face": "(001)", "contact": "Re", "contact_structure": "hcp", "contact_space_group": "P6_3/mmc", "spin": "none, so any magnetic order is left out", "terminating_element": null, "segregated_element": null, "method": "Periodic cells of alternating semiconductor and contact, each with two interfaces and its own orientation of the contact, which takes the strain. The learned potential PET-MAD chose each cell's endings and arrangement. Our DFT code then relaxed all but the semiconductor's middle in r²SCAN (PAW, 480 eV). A barrier joins r²SCAN's Fermi level to the bulk's HSE06 band edges through the electrostatic potential in that middle, with spin–orbit coupling in the valence edge. It and the interface energy are means of the cell's two interfaces. The interface energy is against the bulk semiconductor and the strained contact, whose strain energy is the learned potential's, at the chemical potentials given, which are in the middle of any range that is left free, and against the pure element for any added atoms. That with no reservoir has each cell at the potentials that favour it least, of those that the two crystals allow. A relaxation has settled once its forces are under 0.12 eV/Å and the next step promises under 0.03 eV, or once they are under 0.35 eV/Å and two steps have gained under 0.03 eV.", "check_against_measurements": {"summary": "The calculated electron barriers were compared with 84 published values, for cleanly laid metals and a few silicides on 16 semiconductors, and their difference between two semiconductors under one contact was 0.42 eV off (root mean square), or 0.38 eV without two partly finished cases. Diamond, SiC, GaN and ZnO were then set aside, as their barriers had been 0.6 to 1.2 eV off in separate checks of changing the contact, and on the other eleven it was 0.30 eV off, against 0.58 eV for predicting none, with barriers that were 0.16 eV too low on average, and nearly 0.4 eV on ZnS, ZnTe and CdTe. The difference between two contacts on one III–V crystal was worse than predicting none, and so was that between two nitrides or other such compounds on Si or Ge. On Ge, counting a later comparison, six of the seven contacts that were calculated under 0.35 eV measure 0.49 to 0.60. The ordered alloys, InAs, GaSb, AlSb, AlP, BP, BAs, BeTe, CdSe, the polar faces of CdS, compound contacts on any of these but Si and Ge, hole barriers, interface energies and the effect of changing the face are unchecked.", "properties": {"electron barrier": {"bar": "missed, with an error in a change of 0.42 eV, against a bar of 0.40 and 1.50 for predicting no change, once two partly finished cases are counted", "least_change_taken_as_resolved": "0.45 eV"}}, "failed": {"a barrier's change between two contacts on one III–V crystal": "an error in a change of 0.22 eV, against a bar of 0.40 and 0.17 for predicting no change", "a barrier's change between two nitrides or other such compounds on Si or Ge": "an error in a change of 0.36 eV, against a bar of 0.40 and 0.26 for predicting no change"}}, "notes": ["arsenic's chemical potential is against its layers as r²SCAN relaxed them, which lie much further apart than in grey arsenic", "every interface is clean and at 0 K; the search lets the outer 3 to 4 Å of each crystal mix, which for a reactive metal can take up most or all of the contact, as that may be only 11 Å thick", "the search is short and can miss the lowest arrangement, and the barriers have no image lowering or band bending", "the k-mesh is shifted to leave out the zone's centre, so states at a band's very edge aren't sampled; a negative barrier means that the Fermi level lies in the band, and its size is rough", "VASP supplied the band edges' small steps from the k-mesh to the true extrema, and the spin–orbit shift"], "caution": "Some of these results are doubtful; see the notes after them.", "electron_barrier_eV": 0.75, "hole_barrier_eV": 0.47, "hse06_band_gap_eV": 1.23, "interface_energy_J_per_m2": 1.68, "interface_energy_with_no_reservoir_J_per_m2": 1.89, "values_are": "means over the cells", "cells_without_a_result": 0, "barrier_standard_error_eV": 0.11, "barrier_standard_error_is": "from the difference between a cell's two interfaces", "chemical_potentials_against_the_elements_eV": {"Ga": -0.45, "As": -0.45, "Re": 0.0}, "cells": [{"contact_face": "(0001)", "contact_strains_percent": [2.8, -1.1], "area_angstrom2": 80.4, "formula": "As46Ga40Re72", "electron_barrier_eV": 0.69, "hole_barrier_eV": 0.53, "interface_energy_J_per_m2": 1.64, "k_mesh": [6, 2, 1], "largest_force_eV_per_angstrom": 0.128, "relaxation_settled": true, "thickest_mixed_layer_angstrom": 0.0, "contact_atoms": 72, "contact_atoms_over_3.6_angstrom_from_the_semiconductors": 48, "structure_from_the_learned_potential": {"lattice_angstrom": [[4.01, 4.01, 0.0], [-12.029, 8.019, 0.0], [3.274, -5.198, 37.713]], "species": ["Re", "Re", "Re", "Re", "Re", "Re", "Re", "Re", "Re", "Re", "Re", "Re", "Re", "Re", "Re", "Re", "Re", "Re", "Re", "Re", "Re", "Re", "Re", "Re", "As", "As", "As", "As", "As", "As", "Ga", "Ga", "Ga", "Ga", "Ga", "As", "As", "As", "As", "As", "Ga", "Ga", "Ga", "Ga", "Ga", "As", "As", "As", "As", "As", "Ga", "Ga", "Ga", "Ga", "Ga", "As", "As", "As", "As", "As", "Ga", "Ga", "Ga", "Ga", "Ga", "As", "As", "As", "As", "As", "Ga", "Ga", "Ga", "Ga", "Ga", "As", "As", "As", "As", "As", "Ga", "Ga", "Ga", "Ga", "Ga", "As", "As", "As", "As", "As", "Ga", "Ga", "Ga", "Ga", "Ga", "As", "As", "As", "As", "As", "Ga", "Ga", "Ga", "Ga", "Ga", "As", "As", "As", "As", "As", "Re", "Re", "Re", "Re", "Re", "Re", "Re", "Re", "Re", "Re", "Re", "Re", "Re", "Re", "Re", "Re", "Re", "Re", "Re", "Re", "Re", "Re", "Re", "Re", "Re", "Re", "Re", "Re", "Re", "Re", "Re", "Re", "Re", "Re", "Re", "Re", "Re", "Re", "Re", "Re", "Re", "Re", "Re", "Re", "Re", "Re", "Re", "Re"], "cartesian_positions_angstrom": [[-6.106, 10.263, -15.634], [-5.447, 7.623, -15.641], [-2.759, 6.936, -15.603], [-4.73, 4.939, -15.577], [0.587, 3.593, -15.54], [-10.793, 8.959, -15.562], [-1.402, 1.583, -15.538], [-2.113, 4.276, -15.551], [-7.425, 5.617, -15.589], [-8.104, 8.273, -15.555], [-0.086, 6.287, -15.512], [-8.775, 10.94, -15.51], [-9.708, 7.769, -13.536], [-6.242, 4.399, -13.533], [-4.288, 6.513, -13.535], [1.044, 5.105, -13.474], [-0.976, 3.158, -13.474], [-4.971, 9.133, -13.454], [-7.589, 9.804, -13.375], [-1.637, 5.805, -13.368], [-6.929, 7.12, -13.382], [1.68, 2.469, -13.33], [-0.277, 0.517, -13.288], [-3.617, 3.865, -13.188], [-7.317, 5.403, -11.566], [-8.388, 8.129, -11.506], [-8.6, 10.941, -11.428], [0.112, 6.124, -11.389], [-0.134, 2.149, -11.342], [-3.828, 5.578, -11.306], [-5.931, 8.659, -11.157], [-1.871, 5.914, -9.924], [-2.022, 1.999, -9.77], [1.776, 2.071, -9.72], [-5.728, 5.741, -9.696], [-10.1, 7.864, -8.738], [-5.989, 7.97, -8.728], [-1.953, 4.0, -8.41], [-1.956, 7.804, -8.376], [1.975, 4.052, -8.356], [-8.122, 8.056, -7.286], [-4.061, 8.043, -7.144], [-11.919, 8.018, -7.107], [-3.964, 3.997, -7.007], [0.003, 4.005, -6.962], [0.004, 1.972, -5.639], [-8.021, 6.059, -5.75], [-8.005, 9.996, -5.719], [0.006, 6.019, -5.608], [-4.028, 6.044, -5.676], [-6.015, 10.024, -4.253], [-2.005, 6.015, -4.253], [-6.015, 6.015, -4.253], [2.005, 2.005, -4.253], [-2.005, 2.005, -4.253], [-10.024, 8.019, -2.835], [-6.015, 4.01, -2.835], [-6.015, 8.019, -2.835], [2.005, 4.01, -2.835], [-2.005, 4.01, -2.835], [-4.01, 8.019, -1.418], [0.0, 4.01, -1.418], [-4.01, 4.01, -1.418], [-8.019, 8.019, -1.418], [0.0, 0.0, -1.418], [-8.019, 6.015, 0.0], [0.0, 6.015, 0.0], [-4.01, 6.015, 0.0], [-8.019, 10.024, 0.0], [0.0, 2.005, 0.0], [-2.005, 6.015, 1.418], [2.005, 2.005, 1.418], [-2.005, 2.005, 1.418], [-6.015, 6.015, 1.418], [-6.015, 10.024, 1.418], [-2.005, 8.019, 2.835], [2.005, 4.01, 2.835], [-2.005, 4.01, 2.835], [-6.015, 8.019, 2.835], [-10.024, 8.019, 2.835], [0.0, 4.01, 4.253], [-8.019, 8.019, 4.253], [0.0, 0.0, 4.253], [-4.01, 4.01, 4.253], [-4.01, 8.019, 4.253], [0.008, 6.021, 5.604], [-7.964, 10.015, 5.738], [0.052, 1.975, 5.679], [-4.064, 6.027, 5.647], [-8.042, 6.031, 5.719], [-2.017, 6.038, 6.942], [-2.003, 2.038, 6.991], [-6.035, 6.171, 7.144], [-9.969, 9.942, 7.152], [-5.977, 9.929, 7.278], [-5.999, 4.001, 8.335], [1.802, 4.034, 8.35], [-2.004, 4.066, 8.368], [-10.041, 7.986, 8.744], [-6.198, 8.005, 8.79], [-0.261, 0.208, 9.666], [-3.963, 7.862, 9.724], [-4.018, 4.006, 9.694], [-0.094, 4.129, 9.882], [-9.279, 7.733, 11.14], [-0.421, 2.139, 11.222], [-3.858, 5.903, 11.249], [-7.242, 5.636, 11.282], [0.141, 6.148, 11.294], [-8.277, 10.518, 11.406], [-2.122, 2.455, 13.091], [-5.521, 5.789, 13.122], [-3.548, 7.778, 13.148], [-0.162, 4.411, 13.258], [-8.853, 9.098, 13.324], [-6.809, 11.118, 13.298], [-8.246, 6.466, 13.34], [2.506, 3.775, 13.335], [-2.832, 5.09, 13.358], [-0.901, 7.12, 13.344], [0.577, 1.744, 13.407], [-6.194, 8.444, 13.458], [0.305, 5.973, 15.369], [-7.064, 5.283, 15.403], [-5.036, 7.285, 15.399], [-8.378, 10.656, 15.454], [-1.046, 1.318, 15.413], [-4.398, 4.656, 15.412], [-2.394, 6.643, 15.413], [-1.698, 3.944, 15.429], [0.978, 3.31, 15.436], [-5.717, 9.976, 15.501], [-7.723, 7.97, 15.505], [-10.378, 8.629, 15.54], [-0.152, 4.431, 17.669], [2.524, 3.757, 17.675], [-2.168, 2.414, 17.689], [0.509, 1.758, 17.686], [-8.83, 9.1, 17.733], [-6.16, 8.415, 17.705], [-3.502, 7.765, 17.702], [-6.837, 11.095, 17.745], [-8.169, 6.414, 17.718], [-5.51, 5.755, 17.686], [-2.834, 5.091, 17.662], [-0.828, 7.089, 17.631], [0.976, 3.305, 19.889], [-8.385, 10.645, 19.899], [-1.035, 1.288, 19.885], [-10.379, 8.638, 19.902], [-7.718, 7.974, 19.944], [-5.043, 7.29, 19.903], [-2.37, 6.642, 19.9], [-5.711, 9.97, 19.932], [-7.036, 5.296, 19.908], [-4.39, 4.623, 19.884], [-1.697, 3.971, 19.845], [0.285, 5.976, 19.86]]}, "structure_relaxed_in_r2scan": {"lattice_angstrom": [[4.01, 4.01, 0.0], [-12.029, 8.019, 0.0], [3.316, -5.148, 37.717]], "species": ["Re", "Re", "Re", "Re", "Re", "Re", "Re", "Re", "Re", "Re", "Re", "Re", "Re", "Re", "Re", "Re", "Re", "Re", "Re", "Re", "Re", "Re", "Re", "Re", "As", "As", "As", "As", "As", "As", "Ga", "Ga", "Ga", "Ga", "Ga", "As", "As", "As", "As", "As", "Ga", "Ga", "Ga", "Ga", "Ga", "As", "As", "As", "As", "As", "Ga", "Ga", "Ga", "Ga", "Ga", "As", "As", "As", "As", "As", "Ga", "Ga", "Ga", "Ga", "Ga", "As", "As", "As", "As", "As", "Ga", "Ga", "Ga", "Ga", "Ga", "As", "As", "As", "As", "As", "Ga", "Ga", "Ga", "Ga", "Ga", "As", "As", "As", "As", "As", "Ga", "Ga", "Ga", "Ga", "Ga", "As", "As", "As", "As", "As", "Ga", "Ga", "Ga", "Ga", "Ga", "As", "As", "As", "As", "As", "Re", "Re", "Re", "Re", "Re", "Re", "Re", "Re", "Re", "Re", "Re", "Re", "Re", "Re", "Re", "Re", "Re", "Re", "Re", "Re", "Re", "Re", "Re", "Re", "Re", "Re", "Re", "Re", "Re", "Re", "Re", "Re", "Re", "Re", "Re", "Re", "Re", "Re", "Re", "Re", "Re", "Re", "Re", "Re", "Re", "Re", "Re", "Re"], "cartesian_positions_angstrom": [[-6.132, 10.265, -15.626], [-5.485, 7.612, -15.668], [-2.83, 6.899, -15.582], [-4.78, 4.916, -15.572], [0.549, 3.576, -15.526], [-10.836, 8.942, -15.554], [-1.454, 1.57, -15.549], [-2.164, 4.259, -15.532], [-7.446, 5.584, -15.546], [-8.153, 8.244, -15.525], [-0.131, 6.276, -15.467], [-8.81, 10.915, -15.477], [-9.747, 7.789, -13.518], [-6.27, 4.344, -13.516], [-4.34, 6.476, -13.563], [0.942, 5.136, -13.508], [-1.035, 3.136, -13.491], [-5.027, 9.126, -13.495], [-7.644, 9.815, -13.413], [-1.71, 5.768, -13.277], [-6.964, 7.109, -13.418], [1.621, 2.45, -13.318], [-0.367, 0.506, -13.342], [-3.675, 3.844, -13.153], [-7.331, 5.38, -11.567], [-8.436, 8.09, -11.488], [-8.585, 10.964, -11.417], [0.137, 6.125, -11.326], [-0.09, 2.13, -11.368], [-3.75, 5.579, -11.319], [-6.035, 8.774, -11.185], [-1.822, 5.925, -9.872], [-1.99, 1.986, -9.75], [1.809, 2.024, -9.703], [-5.714, 5.847, -9.725], [-10.091, 7.828, -8.701], [-5.994, 8.047, -8.733], [-1.934, 3.994, -8.393], [-1.942, 7.877, -8.406], [1.998, 4.029, -8.341], [-8.116, 8.05, -7.263], [-4.046, 8.064, -7.146], [-11.9, 8.006, -7.077], [-3.964, 4.01, -7.007], [0.021, 4.008, -6.948], [0.003, 1.972, -5.629], [-8.015, 6.065, -5.732], [-8.01, 9.988, -5.697], [0.006, 6.029, -5.609], [-4.021, 6.059, -5.681], [-6.015, 10.024, -4.253], [-2.005, 6.015, -4.253], [-6.015, 6.015, -4.253], [2.005, 2.005, -4.253], [-2.005, 2.005, -4.253], [-10.024, 8.019, -2.835], [-6.015, 4.01, -2.835], [-6.015, 8.019, -2.835], [2.005, 4.01, -2.835], [-2.005, 4.01, -2.835], [-4.01, 8.019, -1.418], [0.0, 4.01, -1.418], [-4.01, 4.01, -1.418], [-8.019, 8.019, -1.418], [0.0, 0.0, -1.418], [-8.019, 6.015, 0.0], [0.0, 6.015, 0.0], [-4.01, 6.015, 0.0], [-8.019, 10.024, 0.0], [0.0, 2.005, 0.0], [-2.005, 6.015, 1.418], [2.005, 2.005, 1.418], [-2.005, 2.005, 1.418], [-6.015, 6.015, 1.418], [-6.015, 10.024, 1.418], [-2.005, 8.019, 2.835], [2.005, 4.01, 2.835], [-2.005, 4.01, 2.835], [-6.015, 8.019, 2.835], [-10.024, 8.019, 2.835], [0.0, 4.01, 4.253], [-8.019, 8.019, 4.253], [0.0, 0.0, 4.253], [-4.01, 4.01, 4.253], [-4.01, 8.019, 4.253], [0.004, 6.018, 5.61], [-7.972, 10.018, 5.722], [0.04, 1.974, 5.676], [-4.065, 6.026, 5.641], [-8.046, 6.029, 5.708], [-2.024, 6.028, 6.944], [-2.011, 2.01, 7.001], [-6.036, 6.173, 7.132], [-9.98, 9.923, 7.134], [-5.991, 9.934, 7.25], [-6.022, 4.004, 8.328], [1.809, 4.0, 8.363], [-2.037, 4.049, 8.372], [-10.013, 7.972, 8.739], [-6.235, 8.016, 8.756], [-0.225, 0.144, 9.66], [-4.01, 7.928, 9.702], [-4.054, 4.006, 9.71], [-0.122, 4.102, 9.864], [-9.27, 7.682, 11.187], [-0.427, 2.079, 11.198], [-3.828, 5.956, 11.234], [-7.193, 5.647, 11.276], [0.18, 6.104, 11.263], [-8.25, 10.453, 11.407], [-2.109, 2.481, 13.061], [-5.479, 5.744, 13.164], [-3.55, 7.748, 13.1], [-0.152, 4.37, 13.272], [-8.833, 9.079, 13.362], [-6.78, 11.12, 13.3], [-8.198, 6.466, 13.358], [2.512, 3.805, 13.263], [-2.826, 5.067, 13.343], [-0.869, 7.09, 13.336], [0.6, 1.774, 13.397], [-6.139, 8.432, 13.439], [0.333, 6.015, 15.324], [-7.051, 5.31, 15.362], [-5.023, 7.299, 15.384], [-8.38, 10.697, 15.387], [-1.032, 1.346, 15.358], [-4.375, 4.665, 15.412], [-2.386, 6.665, 15.362], [-1.673, 3.985, 15.415], [0.988, 3.312, 15.424], [-5.707, 9.981, 15.456], [-7.683, 7.993, 15.482], [-10.38, 8.64, 15.528], [-0.153, 4.443, 17.641], [2.538, 3.789, 17.694], [-2.157, 2.42, 17.736], [0.531, 1.783, 17.688], [-8.83, 9.127, 17.731], [-6.153, 8.444, 17.735], [-3.494, 7.791, 17.732], [-6.839, 11.112, 17.771], [-8.163, 6.438, 17.755], [-5.51, 5.77, 17.706], [-2.82, 5.118, 17.692], [-0.818, 7.105, 17.645], [0.98, 3.342, 19.831], [-8.388, 10.676, 19.876], [-1.02, 1.32, 19.884], [-10.381, 8.669, 19.876], [-7.726, 8.002, 19.901], [-5.045, 7.318, 19.863], [-2.372, 6.66, 19.87], [-5.708, 10.007, 19.908], [-7.037, 5.32, 19.879], [-4.386, 4.651, 19.834], [-1.69, 4.006, 19.818], [0.296, 6.012, 19.842]]}}, {"contact_face": "(0001)", "contact_strains_percent": [0.7, -3.1], "area_angstrom2": 96.5, "formula": "As52Ga48Re104", "electron_barrier_eV": 0.82, "hole_barrier_eV": 0.41, "interface_energy_J_per_m2": 1.72, "rough_electron_barriers_at_the_semiconductors_upper_and_lower_faces_from_the_field_in_its_middle_eV": [0.59, 1.04], "k_mesh": [4, 2, 1], "largest_force_eV_per_angstrom": 0.168, "relaxation_settled": true, "thickest_mixed_layer_angstrom": 0.3, "contact_atoms": 104, "contact_atoms_over_3.6_angstrom_from_the_semiconductors": 74, "structure_from_the_learned_potential": {"lattice_angstrom": [[-8.019, 0.0, 0.0], [-4.01, -12.029, 0.0], [0.664, -1.606, 39.226]], "species": ["Re", "Re", "Re", "Re", "Re", "Re", "Re", "Re", "Re", "Re", "Re", "Re", "Re", "Re", "Re", "Re", "Re", "Re", "Re", "Re", "Re", "As", "Re", "Re", "Re", "Re", "Re", "Re", "Re", "Re", "As", "As", "As", "Ga", "Ga", "Ga", "Ga", "Ga", "Ga", "As", "As", "As", "As", "As", "As", "Ga", "Ga", "Ga", "Ga", "Ga", "Ga", "As", "As", "As", "As", "As", "As", "Ga", "Ga", "Ga", "Ga", "Ga", "Ga", "As", "As", "As", "As", "As", "As", "Ga", "Ga", "Ga", "Ga", "Ga", "Ga", "As", "As", "As", "As", "As", "As", "Ga", "Ga", "Ga", "Ga", "Ga", "Ga", "As", "As", "As", "As", "As", "As", "Ga", "Ga", "Ga", "Ga", "Ga", "Ga", "As", "As", "As", "As", "As", "As", "Ga", "Ga", "Ga", "Ga", "Ga", "Ga", "As", "As", "As", "As", "As", "As", "Ga", "Ga", "Ga", "Ga", "Ga", "Ga", "As", "As", "As", "As", "As", "As", "Re", "Re", "Re", "Re", "Re", "Re", "Re", "Re", "Re", "Re", "Re", "Re", "Re", "Re", "Re", "Re", "Re", "Re", "Re", "Re", "Re", "Re", "Re", "Re", "Re", "Re", "Re", "Re", "Re", "Re", "Re", "Re", "Re", "Re", "Re", "Re", "Re", "Re", "Re", "Re", "Re", "Re", "Re", "Re", "Re", "Re", "Re", "Re", "Re", "Re", "Re", "Re", "Re", "Re", "Re", "Re", "Re", "Re", "Re", "Re", "Re", "Re", "Re", "Re", "Re", "Re", "Re", "Re", "Re", "Re", "Re", "Re", "Re", "Re", "Re"], "cartesian_positions_angstrom": [[-1.344, -0.362, -14.713], [-6.688, -9.988, -14.632], [-4.007, -0.378, -14.627], [-6.68, -0.347, -14.61], [-2.69, -2.77, -14.581], [-2.686, -7.568, -14.558], [-5.333, -2.756, -14.57], [-8.032, -2.77, -14.58], [-5.329, -7.568, -14.551], [-9.35, -5.185, -14.517], [-6.694, -5.173, -14.51], [-9.346, -9.975, -14.526], [-8.016, -7.619, -14.501], [-4.013, -9.968, -14.526], [-4.012, -5.183, -14.503], [-4.037, -11.636, -12.479], [-2.664, -4.314, -12.451], [-9.371, -11.611, -12.468], [-5.354, -4.297, -12.441], [-6.68, -1.903, -12.425], [-1.384, -1.848, -12.413], [-6.701, -11.603, -12.381], [-9.355, -6.789, -12.346], [-6.676, -6.764, -12.35], [-5.39, -9.141, -12.364], [-10.671, -9.131, -12.357], [-8.033, -4.314, -12.302], [-4.02, -6.702, -12.214], [-4.01, -1.916, -12.255], [-7.996, -9.258, -12.213], [-3.997, -10.141, -10.495], [-8.032, -2.589, -10.449], [-8.02, -5.934, -10.392], [-2.641, -6.261, -9.971], [-5.414, -1.96, -10.004], [-5.386, -6.213, -9.961], [-9.397, -9.802, -9.953], [-2.613, -2.025, -9.96], [-6.583, -9.734, -9.883], [-5.837, -4.061, -8.628], [-9.883, -11.96, -8.631], [-2.18, -4.112, -8.614], [-6.152, -11.974, -8.598], [-10.016, -8.025, -8.356], [-5.998, -7.966, -8.319], [-8.014, -4.006, -7.302], [-4.007, -12.045, -7.284], [-8.023, -12.002, -7.044], [-4.013, -4.046, -7.018], [-3.992, -8.155, -6.967], [-8.02, -7.885, -6.968], [-8.021, -5.883, -5.652], [-8.017, -2.014, -5.794], [-4.006, -6.07, -5.638], [-4.012, -2.006, -5.65], [-8.02, -9.98, -5.65], [-4.008, -10.158, -5.65], [-6.015, -10.024, -4.253], [-6.015, -6.015, -4.253], [-10.024, -10.024, -4.253], [-10.024, -6.015, -4.253], [-2.005, -2.005, -4.253], [-6.015, -2.005, -4.253], [-6.015, -8.019, -2.835], [-6.015, -4.01, -2.835], [-10.024, -8.019, -2.835], [-2.005, -4.01, -2.835], [-2.005, 0.0, -2.835], [-6.015, 0.0, -2.835], [-4.01, -12.029, -1.418], [-4.01, -8.019, -1.418], [-8.019, -12.029, -1.418], [-8.019, -8.019, -1.418], [-8.019, -4.01, -1.418], [-4.01, -4.01, -1.418], [-4.01, -10.024, 0.0], [-4.01, -6.015, 0.0], [-8.019, -10.024, 0.0], [-8.019, -6.015, 0.0], [-8.019, -2.005, 0.0], [-4.01, -2.005, 0.0], [-6.015, -2.005, 1.418], [-10.024, -10.024, 1.418], [-2.005, -2.005, 1.418], [-6.015, -10.024, 1.418], [-6.015, -6.015, 1.418], [-2.005, -6.015, 1.418], [-10.024, -12.029, 2.835], [-10.024, -8.019, 2.835], [-6.015, -12.029, 2.835], [-6.015, -8.019, 2.835], [-6.015, -4.01, 2.835], [-2.005, -4.01, 2.835], [-4.01, -4.01, 4.253], [-8.019, -12.029, 4.253], [-8.019, -4.01, 4.253], [-4.01, -12.029, 4.253], [-4.01, -8.019, 4.253], [-8.019, -8.019, 4.253], [-4.02, -2.01, 5.665], [-8.011, -10.02, 5.665], [-8.011, -2.011, 5.666], [-4.02, -10.02, 5.665], [-4.044, -6.013, 5.705], [-7.987, -6.013, 5.705], [-2.006, -1.972, 7.053], [-10.026, -10.05, 7.054], [-10.025, -6.008, 7.067], [-6.016, -9.954, 7.092], [-6.015, -2.069, 7.094], [-6.016, -6.007, 7.216], [-10.026, -8.052, 8.441], [-2.006, -3.968, 8.448], [-6.018, -11.974, 8.452], [-6.017, -0.054, 8.454], [-6.017, -8.041, 8.649], [-6.015, -3.976, 8.662], [-4.012, -12.019, 9.843], [-8.024, -12.016, 9.843], [-3.91, -8.062, 9.967], [-8.124, -8.057, 9.968], [-8.125, -3.978, 9.977], [-3.906, -3.981, 9.978], [-3.721, -6.034, 11.334], [-8.312, -6.029, 11.335], [-3.723, -10.106, 11.385], [-8.306, -10.104, 11.39], [-3.691, -1.9, 11.404], [-8.333, -1.902, 11.405], [-10.029, -10.714, 13.216], [-2.008, -1.15, 13.231], [-2.009, -5.944, 13.239], [-3.368, -8.342, 13.447], [-8.676, -8.342, 13.448], [-8.677, -3.572, 13.463], [-3.367, -3.575, 13.462], [-4.751, -1.123, 13.485], [-7.288, -1.121, 13.491], [-4.752, -5.941, 13.519], [-7.288, -5.939, 13.523], [-4.73, -10.789, 13.521], [-7.311, -10.793, 13.528], [-6.023, -8.354, 13.618], [-6.022, -3.531, 13.616], [-10.031, -9.199, 15.511], [-3.334, -1.966, 15.556], [-0.689, -1.965, 15.56], [-2.012, -4.402, 15.574], [-3.337, -6.781, 15.598], [-8.704, -6.78, 15.602], [-4.671, -9.191, 15.654], [-11.354, -11.566, 15.649], [-7.372, -9.191, 15.658], [-8.706, -11.567, 15.652], [-4.67, -4.366, 15.676], [-7.372, -4.366, 15.681], [-6.021, -1.949, 15.694], [-6.019, -11.623, 15.727], [-6.02, -6.78, 15.746], [-10.03, -10.754, 17.914], [-4.68, -10.779, 17.904], [-7.371, -1.146, 17.89], [-7.361, -10.78, 17.908], [-2.011, -1.171, 17.919], [-8.705, -3.552, 17.888], [-4.671, -1.146, 17.885], [-3.338, -3.552, 17.888], [-2.011, -5.959, 17.899], [-6.02, -3.562, 17.927], [-4.672, -5.969, 17.929], [-3.336, -8.366, 17.89], [-7.37, -5.971, 17.932], [-6.021, -8.39, 17.933], [-8.707, -8.366, 17.886], [-10.028, -9.181, 20.168], [-4.68, -9.181, 20.162], [-11.365, -11.584, 20.145], [-7.362, -9.18, 20.157], [-6.019, -11.584, 20.138], [-0.671, -1.973, 20.147], [-8.696, -11.591, 20.152], [-3.354, -1.973, 20.138], [-2.012, -4.384, 20.134], [-6.018, -1.96, 20.141], [-4.683, -4.378, 20.155], [-3.344, -6.782, 20.16], [-7.358, -4.374, 20.146], [-6.018, -6.781, 20.164], [-8.699, -6.788, 20.163], [-10.028, -10.773, 22.408], [-4.68, -10.771, 22.418], [-7.353, -1.143, 22.373], [-7.36, -10.77, 22.403], [-2.02, -1.142, 22.368], [-8.695, -3.576, 22.386], [-4.68, -1.145, 22.399], [-3.348, -3.558, 22.379], [-2.01, -5.977, 22.421], [-6.022, -3.565, 22.391], [-4.686, -5.975, 22.423], [-3.347, -8.368, 22.403], [-7.356, -5.978, 22.4], [-6.024, -8.377, 22.433], [-8.688, -8.375, 22.432]]}, "structure_relaxed_in_r2scan": {"lattice_angstrom": [[-8.019, 0.0, 0.0], [-4.01, -12.029, 0.0], [0.678, -1.594, 39.264]], "species": ["Re", "Re", "Re", "Re", "Re", "Re", "Re", "Re", "Re", "Re", "Re", "Re", "Re", "Re", "Re", "Re", "Re", "Re", "Re", "Re", "Re", "As", "Re", "Re", "Re", "Re", "Re", "Re", "Re", "Re", "As", "As", "As", "Ga", "Ga", "Ga", "Ga", "Ga", "Ga", "As", "As", "As", "As", "As", "As", "Ga", "Ga", "Ga", "Ga", "Ga", "Ga", "As", "As", "As", "As", "As", "As", "Ga", "Ga", "Ga", "Ga", "Ga", "Ga", "As", "As", "As", "As", "As", "As", "Ga", "Ga", "Ga", "Ga", "Ga", "Ga", "As", "As", "As", "As", "As", "As", "Ga", "Ga", "Ga", "Ga", "Ga", "Ga", "As", "As", "As", "As", "As", "As", "Ga", "Ga", "Ga", "Ga", "Ga", "Ga", "As", "As", "As", "As", "As", "As", "Ga", "Ga", "Ga", "Ga", "Ga", "Ga", "As", "As", "As", "As", "As", "As", "Ga", "Ga", "Ga", "Ga", "Ga", "Ga", "As", "As", "As", "As", "As", "As", "Re", "Re", "Re", "Re", "Re", "Re", "Re", "Re", "Re", "Re", "Re", "Re", "Re", "Re", "Re", "Re", "Re", "Re", "Re", "Re", "Re", "Re", "Re", "Re", "Re", "Re", "Re", "Re", "Re", "Re", "Re", "Re", "Re", "Re", "Re", "Re", "Re", "Re", "Re", "Re", "Re", "Re", "Re", "Re", "Re", "Re", "Re", "Re", "Re", "Re", "Re", "Re", "Re", "Re", "Re", "Re", "Re", "Re", "Re", "Re", "Re", "Re", "Re", "Re", "Re", "Re", "Re", "Re", "Re", "Re", "Re", "Re", "Re", "Re", "Re"], "cartesian_positions_angstrom": [[-1.337, -0.389, -14.728], [-6.725, -9.972, -14.636], [-4.005, -0.43, -14.618], [-6.68, -0.384, -14.596], [-2.698, -2.817, -14.596], [-2.71, -7.601, -14.563], [-5.346, -2.795, -14.605], [-8.03, -2.795, -14.577], [-5.336, -7.58, -14.597], [-9.355, -5.222, -14.585], [-6.706, -5.2, -14.521], [-9.353, -10.03, -14.571], [-8.027, -7.62, -14.509], [-4.018, -10.012, -14.558], [-4.018, -5.236, -14.507], [-4.015, -11.672, -12.489], [-2.68, -4.35, -12.492], [-9.366, -11.632, -12.492], [-5.36, -4.342, -12.452], [-6.64, -1.949, -12.447], [-1.404, -1.896, -12.457], [-6.704, -11.619, -12.444], [-9.371, -6.765, -12.391], [-6.675, -6.772, -12.366], [-5.419, -9.14, -12.451], [-10.635, -9.137, -12.444], [-8.049, -4.334, -12.371], [-4.024, -6.737, -12.238], [-4.025, -1.986, -12.234], [-8.028, -9.261, -12.176], [-3.998, -10.125, -10.565], [-8.049, -2.603, -10.489], [-8.025, -5.914, -10.404], [-2.599, -6.236, -10.0], [-5.445, -1.941, -9.988], [-5.42, -6.174, -9.992], [-9.456, -9.809, -9.962], [-2.6, -2.031, -9.954], [-6.549, -9.705, -9.92], [-5.853, -4.042, -8.595], [-9.898, -11.946, -8.601], [-2.171, -4.1, -8.576], [-6.152, -11.947, -8.632], [-10.024, -8.013, -8.363], [-5.979, -7.946, -8.326], [-8.018, -4.007, -7.266], [-4.029, -12.036, -7.281], [-8.008, -11.991, -7.054], [-4.019, -4.043, -7.003], [-3.986, -8.143, -6.964], [-8.016, -7.89, -6.986], [-8.02, -5.897, -5.644], [-8.021, -2.002, -5.778], [-4.008, -6.064, -5.631], [-4.01, -1.994, -5.653], [-8.018, -9.979, -5.65], [-4.011, -10.15, -5.647], [-6.015, -10.024, -4.253], [-6.015, -6.015, -4.253], [-10.024, -10.024, -4.253], [-10.024, -6.015, -4.253], [-2.005, -2.005, -4.253], [-6.015, -2.005, -4.253], [-6.015, -8.019, -2.835], [-6.015, -4.01, -2.835], [-10.024, -8.019, -2.835], [-2.005, -4.01, -2.835], [-2.005, 0.0, -2.835], [-6.015, 0.0, -2.835], [-4.01, -12.029, -1.418], [-4.01, -8.019, -1.418], [-8.019, -12.029, -1.418], [-8.019, -8.019, -1.418], [-8.019, -4.01, -1.418], [-4.01, -4.01, -1.418], [-4.01, -10.024, 0.0], [-4.01, -6.015, 0.0], [-8.019, -10.024, 0.0], [-8.019, -6.015, 0.0], [-8.019, -2.005, 0.0], [-4.01, -2.005, 0.0], [-6.015, -2.005, 1.418], [-10.024, -10.024, 1.418], [-2.005, -2.005, 1.418], [-6.015, -10.024, 1.418], [-6.015, -6.015, 1.418], [-2.005, -6.015, 1.418], [-10.024, -12.029, 2.835], [-10.024, -8.019, 2.835], [-6.015, -12.029, 2.835], [-6.015, -8.019, 2.835], [-6.015, -4.01, 2.835], [-2.005, -4.01, 2.835], [-4.01, -4.01, 4.253], [-8.019, -12.029, 4.253], [-8.019, -4.01, 4.253], [-4.01, -12.029, 4.253], [-4.01, -8.019, 4.253], [-8.019, -8.019, 4.253], [-4.023, -2.011, 5.66], [-8.008, -10.017, 5.66], [-8.008, -2.011, 5.661], [-4.02, -10.016, 5.66], [-4.043, -6.012, 5.704], [-7.986, -6.012, 5.705], [-2.007, -1.981, 7.038], [-10.023, -10.036, 7.039], [-10.025, -6.009, 7.067], [-6.014, -9.944, 7.086], [-6.015, -2.074, 7.089], [-6.015, -6.004, 7.219], [-10.026, -8.047, 8.45], [-2.003, -3.966, 8.451], [-6.015, -11.979, 8.427], [-6.014, -0.04, 8.426], [-6.017, -8.037, 8.658], [-6.012, -3.972, 8.673], [-4.01, -12.013, 9.809], [-8.02, -12.014, 9.811], [-3.91, -8.056, 9.982], [-8.126, -8.053, 9.984], [-8.128, -3.94, 9.993], [-3.896, -3.945, 9.996], [-3.714, -6.006, 11.324], [-8.319, -5.996, 11.32], [-3.727, -10.129, 11.375], [-8.299, -10.127, 11.378], [-3.7, -1.865, 11.386], [-8.32, -1.862, 11.387], [-10.021, -10.72, 13.246], [-2.002, -1.147, 13.244], [-2.005, -5.977, 13.264], [-3.345, -8.366, 13.506], [-8.669, -8.37, 13.516], [-8.67, -3.606, 13.5], [-3.344, -3.597, 13.505], [-4.741, -1.164, 13.515], [-7.278, -1.165, 13.515], [-4.733, -5.974, 13.537], [-7.293, -5.983, 13.53], [-4.704, -10.809, 13.531], [-7.322, -10.808, 13.537], [-6.008, -8.394, 13.6], [-6.009, -3.568, 13.588], [-10.02, -9.222, 15.585], [-3.328, -1.969, 15.568], [-0.681, -1.971, 15.565], [-1.999, -4.41, 15.636], [-3.326, -6.782, 15.609], [-8.695, -6.782, 15.598], [-4.67, -9.202, 15.64], [-11.343, -11.59, 15.632], [-7.354, -9.208, 15.657], [-8.699, -11.584, 15.63], [-4.665, -4.377, 15.65], [-7.355, -4.381, 15.648], [-6.011, -1.996, 15.721], [-6.011, -11.634, 15.76], [-6.013, -6.786, 15.786], [-10.024, -10.775, 17.965], [-4.675, -10.777, 17.916], [-7.363, -1.143, 17.917], [-7.363, -10.781, 17.94], [-2.002, -1.178, 17.978], [-8.691, -3.546, 17.9], [-4.667, -1.142, 17.905], [-3.338, -3.546, 17.926], [-2.004, -5.97, 17.95], [-6.015, -3.578, 17.958], [-4.666, -5.966, 17.943], [-3.337, -8.359, 17.939], [-7.367, -5.97, 17.964], [-6.013, -8.402, 17.957], [-8.691, -8.352, 17.908], [-10.023, -9.192, 20.129], [-4.68, -9.185, 20.204], [-11.368, -11.597, 20.166], [-7.368, -9.182, 20.187], [-6.012, -11.594, 20.138], [-0.664, -1.975, 20.184], [-8.692, -11.599, 20.195], [-3.361, -1.97, 20.168], [-2.0, -4.381, 20.122], [-6.015, -1.974, 20.114], [-4.674, -4.388, 20.204], [-3.342, -6.79, 20.172], [-7.358, -4.38, 20.177], [-6.012, -6.78, 20.136], [-8.689, -6.802, 20.211], [-10.025, -10.779, 22.417], [-4.681, -10.771, 22.463], [-7.343, -1.154, 22.394], [-7.346, -10.767, 22.411], [-2.013, -1.132, 22.374], [-8.691, -3.575, 22.431], [-4.68, -1.157, 22.449], [-3.333, -3.556, 22.393], [-2.008, -5.968, 22.428], [-6.016, -3.566, 22.397], [-4.677, -5.974, 22.438], [-3.333, -8.373, 22.398], [-7.344, -5.963, 22.385], [-6.022, -8.363, 22.431], [-8.684, -8.387, 22.446]]}}], "notes_on_the_results": {"notes": ["in cells 1 and 2 the two interfaces together are rich in the semiconductor's anions, as the search could choose among a face's endings and add atoms; a real contact with fewer to draw on could have another barrier", "the search could add or remove atoms at the chemical potentials given, as if from a reservoir, and the interface energy includes what that gained; had the two crystals been their only source, with pure elements left over, the same cells would give 1.89 J/m², or less if those elements reacted in turn", "the calculated gap is 0.2 to 0.4 eV narrower than the measured one"]}, "run_times": ["structure search with the learned potential PET-MAD, 6 runs (90 to 214 atoms): 284 to 959 s each on 16 vCPUs (AMD EPYC, Intel Xeon).", "r²SCAN relaxation in our DFT code (158 atoms): 668 s on 16 vCPUs (AMD EPYC).", "r²SCAN single point in our DFT code (158 atoms): 434 s on 60 vCPUs (AMD EPYC).", "r²SCAN relaxation in our DFT code (204 atoms): 439 s on 60 vCPUs (AMD EPYC).", "r²SCAN single point in our DFT code (204 atoms): 171 s on 60 vCPUs (AMD EPYC)."]}